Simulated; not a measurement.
{"formula": "RbOH·H2O", "space_group": "Cmc2_1", "property": "effective masses", "method": {"name": "r²SCAN without spin–orbit coupling or phonons, as the bare bands' conductivity masses, averaged over each edge's carriers at 300 K", "program": "The DFT code and BoltzTraP2 26.3.1", "known_error": "We have no test on bands as narrow as its holes', whose masses depend strongly on the functional, and whose real carriers often hop as small polarons, while in our tests the electrons' masses of 12 semiconductors were 8% off HSE06's."}, "notes": ["A carrier's mass is the harmonic mean over directions.", "The distance to the next band is the least at one k-point, among the states within 0.1 eV of the edge.", "Coordinates of k are in the reciprocal axes of the conventional cell.", "The remaining notes are on the crystal's structure and ground state.", "The gap in r²SCAN is typically 20 to 30% too narrow, by our tests."], "values": {"electron_mass_mₑ": 0.46, "electron_masses_by_direction_mₑ": {"along c": 0.44, "along a": 0.46, "along b": 0.47}, "electron_density_of_states_mass_mₑ": 0.45, "effective_density_of_conduction_states_at_300_K_per_cm3": 7.6e+18, "conduction_bottom_at": "Γ", "distance_to_the_next_conduction_band_eV": 2.58, "hole_mass_mₑ": 11, "hole_masses_by_direction_mₑ": {"along a": 7.2, "along b": 14, "along c": 14}, "hole_density_of_states_mass_mₑ": 22, "effective_density_of_valence_states_at_300_K_per_cm3": 2.7e+21, "valence_top_at": "near k = (0.31, 1, 0.04)", "distance_to_the_next_valence_band_eV": 0.0}, "structure": {"cell": {"a": 4.225, "b": 10.909, "c": 5.973}, "sites": [["Rb", "4a", 0, 0.1526, 0], ["O", "4a", 0, 0.1592, 0.4905], ["O", "4a", 0, 0.4666, 0.1015], ["H", "4a", 0, 0.4892, 0.2582], ["H", "8b", 0.1914, 0.1088, 0.5355]], "relaxed_in": "r²SCAN", "starting_structure": "a calculated one from the Materials Project"}, "ground_state": {"method": "r²SCAN", "program": "dft", "energy_above_hull_meV_per_atom": 0, "magnetic_order": "none"}, "run_times": {"this_property": ["r²SCAN single point with band energies, 3 runs (12 atoms, 80 k-points): from 7 s (bands at 4 k-points) to 12 s (bands at 83 k-points) on 4 vCPUs (AMD EPYC), summing to 27 s.", "r²SCAN single point with band energies, 4 runs (12 atoms, 80 k-points): from 7 s (bands at 141 k-points) to 14 s (bands at 295 k-points) on 16 vCPUs (AMD EPYC), summing to 41 s.", "BoltzTraP2, band interpolation and Boltzmann transport (12 atoms, 5 bands, 483 irreducible k-points): 24 s on 4 vCPUs (Intel Xeon).", "Together these used 14 vCPU-minutes."]}}